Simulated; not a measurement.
{"formula": "AgCuZrTe3", "space_group": "C2/m", "property": "Bader charges", "method": {"name": "r²SCAN+rVV10, with Bader's analysis of the density", "program": "our DFT code", "known_error": "In our tests on over 100 crystals, our DFT code's and VASP's mean charges of an element differed by 0.01 e in the median, and by about 0.3 e at most, in perchlorates, where our DFT code's match a calculation with all the electrons."}, "notes": ["Sites are numbered by element in the order of the structure's list, and are given only where an element's atoms differ by 0.05 e or more.", "A Bader charge is not an oxidation state: in a salt it's usually smaller, and in an alloy it also counts how the atoms share the space.", "Our own script averages the atoms' charges, and gives any maximum of the density on a bond between two like atoms of a non-metal or metalloid to those atoms.", "The values leave out spin–orbit coupling.", "The remaining notes are on the crystal's structure and ground state.", "r²SCAN+rVV10 puts Cu's and Ag's filled d levels too high, so such a compound's gap is typically 0.6 to 1.1 eV too narrow, and can close.", "With spin–orbit coupling a gap in r²SCAN+rVV10 is usually too narrow, so it needn't be nearer the real one than the gap without."], "structure": {"cell": {"a": 20.537, "b": 4.095, "c": 7.612, "beta": 95.57}, "sites": [["Ag", "4i", 0.2038, 0, 0.4486], ["Cu", "4i", 0.4562, 0, 0.8586], ["Zr", "4i", 0.1453, 0, 0.0577], ["Te", "4i", 0.0716, 0, 0.3452], ["Te", "4i", 0.2542, 0, 0.7998], ["Te", "4i", 0.4149, 0, 0.1685]], "relaxed_in": "r²SCAN+rVV10", "starting_structure": "a calculated one, made by putting other elements into a structure from the Materials Project or the Crystallography Open Database and relaxing it with the learned potential PET-OMat"}, "values": {"mean_charges_e": {"Ag": 0.09, "Cu": 0.09, "Zr": 1.73, "Te": -0.64}, "charges_of_unlike_sites_e": {"Te1": -0.48, "Te2": -0.74, "Te3": -0.69}, "mean_basin_volumes_Å3": {"Ag": 21.9, "Cu": 15.3, "Zr": 14.9, "Te": 35.7}}, "ground_state": {"method": "r²SCAN+rVV10", "program": "our DFT code", "energy_above_hull_meV_per_atom": 0, "magnetic_order": "none"}, "run_times": {"this_property": ["Our DFT code, r²SCAN+rVV10 single point with Bader charges (12 atoms, 135 k-points): 19 s on 16 vCPUs (AMD EPYC)."]}}